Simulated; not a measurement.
{"material": "amorphous SiO₂/largely crystalline HfO₂ with an oxide layer of 50% Hg and 50% Mo", "family": "dipole layers between amorphous silica and largely crystalline hafnia", "design": {"dopant": "Mo", "codopant": "Hg", "share": 50}, "added_cations_1e14_per_cm2": {"Hg": 3.63, "Mo": 3.63}, "method": "Learned potentials made this structure. NEP89 quenched the two films, and PET-MAD relaxed them, and then, with every mass set to 25 u, melted the middle of the stack at 5000 K, held it at 3200 K for 4.5 ps, cooled it to 1400 K in 9 ps and then to 100 K, and relaxed it. r²SCAN at 500 eV (PAW, Γ point, dipole correction) then relaxed it for up to 12 steps, towards 0.12 eV/Å. Atoms tagged 0 stayed where the potentials put them, and those tagged 2 moved as one body. The undoped stacks' and crystalline oxides' values were calculated beforehand in the DFT code, with the same PAW files. A threshold shift is the vacuum step of a blank, which is the same stack with a layer of HfO₂, less this stack's.", "check_against_measurements": "This method missed its check: for six elements, differences between mean shifts were 0.32 V off, where 0.25 was allowed and predicting no change gives 0.44. That supports a large change's direction, and not its size. The other quantities are unchecked. No measured shift was compared for Hg. No measured shift was compared for Mo.", "limits": "There is no silicon channel, gate metal or fixed charge, and the layer was put at the interface by hand. The potentials have no explicit long-range electrostatics. PET-MAD's energies favour large dipoles more than r²SCAN's do, so it probably exaggerates differences between layers. The slab's free faces can set its gap. The melt's height is fixed by an assumed volume for each oxide, which the added thickness mostly repeats.", "note": "This is one small glass. Its step scatters from glass to glass by 0.6 to 1.2 V, depending on the layer, so only the mean of many is a prediction. A state's shares are as the DFT code divides it among the atoms, and another division would give other shares.", "zero_of_the_shifts": "The blank only adds HfO₂ to HfO₂, which should shift nothing, yet its vacuum step lies 0.26 ± 0.05 V from that of the stack with no layer, for an unknown cause. So the zero of these shifts is unsure by about that much, and those from the blank were mostly more negative than the measured ones.", "threshold_shift_of_all_cells_V": {"mean": -0.669, "standard_error": 0.073, "cells": 98, "mean_from_the_stack_with_no_layer": -0.416}, "r2SCAN": {"vacuum_step_hafnia_less_silica_eV": -0.033, "slab_gap_eV": 2.45, "highest_filled_state_shares": {"O": 0.95, "Si": 0.0, "Hf": 0.05, "Hg": 0.0, "Mo": 0.0}, "lowest_empty_state_shares": {"O": 0.37, "Si": 0.0, "Hf": 0.02, "Hg": 0.24, "Mo": 0.37}, "threshold_shift_V": -1.487, "largest_force_left_eV_per_angstrom": 0.431, "dopants": {"Hg": {"effective_coordination_number": 2.11, "oxygen_bond_angstrom": 2.168, "share_of_its_oxygens_on_Si": 0.0, "share_of_its_oxygens_on_Hf": 0.3}, "Mo": {"effective_coordination_number": 3.93, "oxygen_bond_angstrom": 1.782, "share_of_its_oxygens_on_Si": 0.0, "share_of_its_oxygens_on_Hf": 0.53}}, "Si_O_Si_bridges": 48, "oxygens_on_one_Si": 0, "O_O_bonds": 1}, "structure_from_the_learned_potentials": {"cell_angstrom": [10.5, 10.5, 30.0], "elements": "O Si O Si O O O Si O O Si Si O O Si Si O Si O Si O O O O O O Si O O Si Si O Si O O O O O O O O O Si O Si Si Si Si O O O O O O O O Si Si O O O O Si Si O O Si O O O O Si O O Hf O Hf O O O O O O O Hf Hf O Hf O O O O O O O O O O O Hf O Hf O O O Hf Hf O Hf O Hf O O O O Hf O O O O O Hf Hf Hf O Hf O Hf O O O O O Hf Hf O Hf Hf Hf O Hf O Hf O O O O O O Hg O O O O O O O Hg Hg O O Mo O Mo Mo O Hg Mo", "tags": "100110101110011100010110001110011100100000011001011110001000101100111110121121111111111222122111222222212111222122212121222111112221211222211122111111111111111111111111", "positions_angstrom": [[6.089, 1.293, 12.266], [8.084, 5.656, 6.577], [2.458, 1.23, 7.774], [0.518, 1.533, 11.89], [4.072, 6.035, 9.872], [4.621, 7.228, 5.483], [2.496, 3.087, 9.816], [8.967, 0.831, 7.162], [4.179, 7.07, 12.221], [5.824, 7.98, 10.361], [2.892, 3.356, 11.353], [7.81, 8.662, 6.779], [7.625, 8.585, 8.412], [8.452, 6.795, 10.58], [3.169, 6.303, 11.191], [6.559, 9.141, 9.5], [8.011, 5.58, 8.206], [2.859, 3.557, 5.745], [8.404, 7.239, 6.251], [8.464, 6.732, 12.209], [5.014, 1.647, 7.22], [9.405, 7.959, 12.789], [9.766, 2.595, 11.988], [6.356, 9.006, 6.147], [0.539, 3.223, 7.942], [4.599, 8.04, 7.946], [5.954, 2.556, 11.263], [9.297, 4.372, 10.139], [6.884, 6.938, 12.619], [5.016, 5.669, 5.897], [3.93, 6.607, 8.372], [7.211, 10.081, 10.646], [1.244, 7.386, 9.206], [2.618, 4.9, 11.775], [9.648, 1.973, 6.213], [4.716, 5.544, 7.474], [0.842, 0.918, 10.413], [10.43, 6.488, 8.93], [6.643, 5.344, 5.813], [5.637, 10.237, 8.736], [2.336, 6.854, 8.13], [2.965, 3.714, 7.356], [6.07, 1.26, 8.367], [7.232, 3.506, 11.588], [5.63, 7.761, 11.97], [10.417, 3.417, 6.423], [4.815, 8.59, 6.417], [9.529, 9.563, 12.384], [9.85, 0.458, 8.456], [9.688, 9.491, 10.769], [8.169, 10.233, 12.975], [1.897, 2.37, 12.227], [1.876, 7.177, 10.714], [3.967, 4.629, 5.15], [7.546, 1.38, 7.72], [0.984, 8.976, 9.022], [6.771, 10.354, 12.184], [3.644, 0.997, 6.632], [3.87, 9.921, 6.202], [9.304, 4.615, 6.193], [4.477, 3.141, 11.606], [1.226, 3.705, 5.441], [9.044, 5.815, 9.431], [8.822, 3.883, 11.616], [8.76, 9.914, 6.374], [3.258, 1.998, 5.385], [0.102, 10.192, 9.633], [5.678, 9.239, 12.657], [5.976, 2.192, 9.685], [8.958, 5.214, 12.586], [0.183, 0.188, 12.807], [2.073, 2.758, 8.308], [10.346, 3.904, 20.119], [3.299, 9.106, 23.029], [7.023, 3.649, 20.053], [2.759, 5.403, 20.218], [1.546, 7.992, 23.314], [2.762, 4.61, 17.383], [5.205, 2.909, 21.213], [5.675, 5.22, 20.346], [9.97, 9.15, 18.566], [4.898, 0.274, 17.643], [8.092, 5.311, 20.785], [1.847, 3.991, 14.704], [3.236, 7.354, 20.305], [4.04, 3.907, 19.944], [2.359, 7.587, 18.362], [10.297, 0.079, 24.417], [8.546, 4.177, 24.843], [5.045, 4.176, 24.85], [6.994, 9.155, 19.606], [8.548, 1.371, 24.792], [1.549, 9.431, 24.841], [5.007, 0.186, 21.132], [4.218, 5.503, 15.007], [1.425, 7.877, 21.222], [10.296, 9.107, 23.028], [8.545, 9.429, 24.843], [5.046, 6.619, 24.793], [3.298, 5.326, 24.419], [10.294, 1.329, 22.832], [3.299, 0.076, 24.42], [1.544, 6.621, 24.786], [7.565, 6.82, 18.507], [1.543, 1.372, 24.789], [9.956, 5.762, 20.887], [10.289, 8.997, 20.518], [10.486, 1.417, 18.581], [6.797, 0.077, 24.419], [3.299, 3.857, 23.028], [8.545, 2.741, 23.317], [8.719, 7.749, 21.211], [6.793, 3.858, 23.029], [3.298, 1.33, 22.837], [5.047, 9.428, 24.846], [4.267, 8.848, 17.899], [6.791, 6.58, 22.837], [6.223, 8.618, 16.765], [6.794, 9.108, 23.027], [8.098, 4.258, 18.337], [10.296, 6.579, 22.833], [8.545, 7.992, 23.317], [6.795, 5.326, 24.421], [0.582, 7.551, 17.481], [6.812, 1.674, 19.256], [10.33, 1.726, 20.669], [9.075, 7.544, 16.726], [7.882, 8.817, 17.815], [1.549, 4.179, 24.843], [3.298, 6.58, 22.835], [5.05, 1.37, 24.795], [4.926, 7.306, 18.92], [8.548, 6.618, 24.787], [3.129, 0.727, 20.691], [6.64, 6.986, 20.41], [10.298, 3.855, 23.028], [5.047, 7.99, 23.318], [1.548, 2.741, 23.315], [10.298, 5.327, 24.416], [7.558, 5.394, 15.856], [6.895, 0.415, 20.74], [10.409, 6.78, 19.302], [5.046, 2.74, 23.32], [6.795, 1.332, 22.835], [0.931, 9.52, 16.613], [6.802, 2.067, 16.47], [3.667, 8.299, 16.055], [10.286, 5.382, 17.051], [8.633, 10.48, 16.755], [2.495, 1.889, 14.726], [3.356, 2.114, 19.283], [1.646, 2.432, 21.279], [1.581, 6.655, 15.712], [1.107, 0.037, 20.698], [4.194, 2.594, 16.282], [0.263, 1.564, 15.862], [8.413, 2.558, 21.206], [1.187, 4.083, 18.623], [3.164, 9.982, 15.035], [5.441, 3.651, 18.475], [3.307, 9.475, 19.62], [5.4, 2.035, 17.409], [5.006, 7.796, 21.297], [8.509, 5.648, 17.282], [2.604, 5.214, 15.704], [9.006, 0.04, 20.841], [5.61, 6.894, 15.779], [10.332, 0.416, 17.065]]}, "structure_after_r2SCAN": {"cell_angstrom": [10.5, 10.5, 30.0], "elements": "O Si O Si O O O Si O O Si Si O O Si Si O Si O Si O O O O O O Si O O Si Si O Si O O O O O O O O O Si O Si Si Si Si O O O O O O O O Si Si O O O O Si Si O O Si O O O O Si O O Hf O Hf O O O O O O O Hf Hf O Hf O O O O O O O O O O O Hf O Hf O O O Hf Hf O Hf O Hf O O O O Hf O O O O O Hf Hf Hf O Hf O Hf O O O O O Hf Hf O Hf Hf Hf O Hf O Hf O O O O O O Hg O O O O O O O Hg Hg O O Mo O Mo Mo O Hg Mo", "tags": "100110101110011100010110001110011100100000011001011110001000101100111110121121111111111222122111222222212111222122212121222111112221211222211122111111111111111111111111", "positions_angstrom": [[6.097, 1.284, 12.264], [8.084, 5.656, 6.577], [2.458, 1.23, 7.774], [0.549, 1.517, 11.916], [4.073, 6.024, 9.866], [4.621, 7.228, 5.483], [2.487, 3.07, 9.825], [8.967, 0.831, 7.162], [4.197, 7.038, 12.219], [5.831, 7.971, 10.356], [2.892, 3.332, 11.373], [7.81, 8.662, 6.779], [7.625, 8.585, 8.412], [8.459, 6.793, 10.572], [3.172, 6.286, 11.188], [6.559, 9.14, 9.501], [8.011, 5.58, 8.206], [2.859, 3.557, 5.745], [8.404, 7.239, 6.251], [8.486, 6.722, 12.196], [5.014, 1.647, 7.22], [9.42, 7.947, 12.789], [9.8, 2.589, 11.979], [6.356, 9.006, 6.147], [0.539, 3.223, 7.942], [4.599, 8.04, 7.946], [5.965, 2.552, 11.263], [9.305, 4.366, 10.135], [6.908, 6.924, 12.607], [5.016, 5.669, 5.897], [3.93, 6.607, 8.372], [7.219, 10.078, 10.642], [1.246, 7.386, 9.211], [2.615, 4.884, 11.767], [9.648, 1.973, 6.213], [4.716, 5.544, 7.474], [0.855, 0.904, 10.427], [10.43, 6.488, 8.93], [6.643, 5.344, 5.813], [5.637, 10.237, 8.736], [2.336, 6.854, 8.13], [2.965, 3.714, 7.356], [6.07, 1.26, 8.367], [7.254, 3.49, 11.577], [5.646, 7.736, 11.965], [10.417, 3.417, 6.423], [4.815, 8.59, 6.417], [9.543, 9.555, 12.391], [9.85, 0.458, 8.456], [9.688, 9.487, 10.773], [8.175, 10.216, 12.976], [1.937, 2.328, 12.263], [1.885, 7.171, 10.712], [3.967, 4.629, 5.15], [7.546, 1.38, 7.72], [0.984, 8.976, 9.022], [6.783, 10.344, 12.18], [3.644, 0.997, 6.632], [3.87, 9.921, 6.202], [9.304, 4.615, 6.193], [4.487, 3.134, 11.598], [1.226, 3.705, 5.441], [9.049, 5.807, 9.432], [8.843, 3.868, 11.616], [8.76, 9.914, 6.374], [3.258, 1.998, 5.385], [0.102, 10.192, 9.64], [5.692, 9.222, 12.64], [5.976, 2.186, 9.685], [8.974, 5.206, 12.581], [0.199, 0.17, 12.818], [2.073, 2.758, 8.308], [11.834, 3.357, 20.336], [4.746, 8.484, 23.266], [8.587, 3.063, 20.194], [4.231, 4.846, 20.327], [2.993, 7.37, 23.552], [4.083, 4.014, 17.371], [6.421, 2.09, 21.431], [7.184, 4.519, 20.639], [11.358, 8.644, 18.862], [6.429, -0.287, 18.006], [9.616, 4.725, 20.988], [3.063, 3.695, 14.662], [4.751, 6.719, 20.606], [5.529, 3.34, 20.172], [3.874, 7.583, 18.83], [11.744, -0.543, 24.655], [9.992, 3.554, 25.081], [6.491, 3.554, 25.088], [8.424, 8.552, 19.851], [9.995, 0.748, 25.03], [2.996, 8.808, 25.079], [6.269, -0.637, 21.027], [5.476, 5.074, 15.112], [2.881, 7.292, 21.454], [11.743, 8.484, 23.266], [9.992, 8.806, 25.081], [6.493, 5.997, 25.031], [4.745, 4.704, 24.657], [11.74, 0.707, 23.07], [4.746, -0.547, 24.658], [2.99, 5.998, 25.024], [9.095, 6.206, 18.77], [2.989, 0.75, 25.027], [11.473, 5.235, 21.076], [11.778, 8.46, 20.802], [11.785, 0.936, 18.855], [8.244, -0.545, 24.657], [4.746, 3.234, 23.266], [9.992, 2.119, 23.555], [10.225, 7.16, 21.41], [8.24, 3.235, 23.267], [4.745, 0.707, 23.075], [6.494, 8.805, 25.084], [5.814, 8.309, 18.136], [8.238, 5.958, 23.075], [7.662, 7.905, 17.015], [8.241, 8.486, 23.265], [9.547, 3.636, 18.519], [11.743, 5.956, 23.071], [9.992, 7.37, 23.555], [8.242, 4.703, 24.659], [2.106, 7.261, 17.77], [8.359, 1.051, 19.555], [11.746, 1.227, 20.908], [10.664, 6.952, 17.022], [9.339, 8.157, 18.064], [2.996, 3.556, 25.081], [4.745, 5.957, 23.073], [6.497, 0.748, 25.033], [6.336, 6.652, 19.148], [9.995, 5.995, 25.025], [4.459, 0.434, 20.971], [8.15, 6.34, 20.658], [11.744, 3.232, 23.266], [6.493, 7.367, 23.556], [2.995, 2.118, 23.553], [11.744, 4.704, 24.654], [8.979, 4.9, 16.073], [8.445, -0.217, 20.97], [11.989, 6.205, 19.438], [6.492, 2.117, 23.558], [8.242, 0.709, 23.073], [2.282, 9.18, 16.875], [8.205, 1.501, 16.628], [5.045, 8.09, 16.316], [11.675, 4.566, 17.071], [9.932, 9.888, 17.027], [3.522, 1.521, 14.616], [4.646, 1.655, 19.419], [3.078, 1.923, 21.516], [2.966, 6.308, 16.078], [2.614, -0.472, 20.821], [5.549, 1.848, 16.441], [1.395, 1.175, 16.125], [9.879, 1.992, 21.448], [2.602, 3.457, 18.743], [4.372, 9.731, 15.319], [6.882, 3.006, 18.696], [5.312, 9.068, 20.255], [6.802, 1.456, 17.561], [6.509, 7.141, 21.546], [10.014, 5.033, 17.447], [3.846, 4.784, 15.794], [10.447, -0.515, 21.089], [6.898, 6.304, 15.981], [11.583, -0.009, 17.314]]}, "run_times": ["melt and quench of 2 cells with the learned potential PET-MAD, 64 runs (168 atoms): 3,523 to 6,731 s each on 4 vCPUs (AMD EPYC, Intel Xeon).", "r²SCAN relaxation, 121 runs (168 atoms): 166 to 1,417 s each on 16 vCPUs (AMD EPYC, Intel Xeon).", "HSE06 single point, 3 runs (168 atoms): 482 to 1,076 s each on 16 vCPUs (AMD EPYC, Intel Xeon)."]}